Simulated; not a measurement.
{"formula": "Hf2VFe3", "space_group": "R-3m", "property": "surface energy and work function", "of": {"face": "(0 0 0 1)", "terminations": ["3 Fe, with Hf at 1.52 Å beneath it as cut", "Hf, with V at 0.51 Å beneath it as cut"]}, "method": {"name": "r²SCAN on a slab", "program": "dft", "known_error": "In our r²SCAN tests on four faces of Fe and Ni, work functions were 0.25 to 1.0 eV too low, and Fe's mean surface energy matched measurement; other magnets' are untested."}, "notes": ["The slab was started in the crystal's magnetic order, and no other was tried at the face.", "The surface stress is rough: in our test on one face of a metal, it went from 0.8 to 1.9 N/m with the mesh and the thickness.", "The moments are sizes, for each element's outermost atoms, however deep those lie. Each is within a sphere whose radius is about 0.4 of its atom's shortest bond, so a change in that bond at the face changes the value by that alone.", "The cut breaks 41.0 Hf–Fe (2.93 to 2.94 Å), 13.7 V–Fe (2.50 Å) and 4.6 Hf–Hf (3.05 Å) bonds per nm², for the two new faces together.", "The slab's two sides differ, so its energy and stress are their means, and any pair of numbers is in the order of the terminations.", "The slab is bare and stoichiometric. A learned potential (PET-OMat) chose its cut and starting positions, from which r²SCAN relaxed it, with its middle held. A reconstruction may have been missed, and no other thickness was tried.", "The values leave out spin–orbit coupling.", "The remaining notes are on the crystal's structure and ground state.", "r²SCAN puts the magnetic metals Cr, Fe and Co too low in energy beside many of their compounds, so one that has been made can seem unstable, most of all where that element is among its competing phases.", "r²SCAN can give a metal moments that are too large, or that the real one lacks, and can choose the wrong order."], "structure": {"cell": {"a": 5.034, "c": 12.189}, "sites": [["Hf", "6c", 0, 0, 0.375], ["V", "3a", 0, 0, 0], ["Fe", "9d", 0.5, 0, 0.5]], "relaxed_in": "r²SCAN", "starting_structure": "a calculated one from the Alexandria database", "slab": {"atoms": 18, "thickness_A": 12.2, "surface_cell": {"a": 5.03, "b": 5.03, "gamma": 120.0}}}, "values": {"mean_surface_energy_J_per_m2": 2.61, "work_function_eV": [4.48, 3.93], "mean_tensile_surface_stress_averaged_over_directions_N_per_m": 0.7, "outer_atoms_move_out_from_slab_middle_A": [{"Fe": -0.12}, {"Hf": -0.1}], "moment_within_spheres_of_topmost_atoms_μB": [{"Fe": 2.64, "Hf": 0.4, "V": 1.24}, {"Fe": 2.33, "Hf": 0.3, "V": 2.02}], "their_moment_within_spheres_in_the_crystal_μB": [{"Fe": 2.3, "Hf": 0.34, "V": 1.18}, {"Fe": 2.3, "Hf": 0.34, "V": 1.18}]}, "ground_state": {"method": "r²SCAN", "program": "dft", "energy_above_hull_meV_per_atom": 10, "magnetic_order": "ferrimagnetic"}, "run_times": {"this_property": ["The learned potential PET-OMat, first guess at the structure, which DFT may not use (6 atoms): 14 s on 4 vCPUs (Intel Xeon).", "The learned potential PET-OMat, screening and relaxations of candidate slabs, 4 runs (at most 96 atoms): from 43 s (1 face) to 2.8 min (12 faces) on 16 vCPUs (Intel Xeon), summing to 5.1 min.", "r²SCAN relaxation in a fixed cell, 5 runs (spin-polarised, cell with vacuum): from 54 s (18 atoms, 64 k-points, 7 steps) to 3.4 min (36 atoms, 32 k-points, 6 steps) on 16 vCPUs (AMD EPYC), summing to 9.5 min.", "r²SCAN single point, 10 runs (spin-polarised): from 33 s (6 atoms, 1,936 k-points) to 3.8 min (36 atoms, 66 k-points, cell with vacuum) on 16 vCPUs (AMD EPYC), summing to 15 min.", "Together these used 8.0 vCPU-hours.", "These runs were for 5 cuts of its faces together."]}}